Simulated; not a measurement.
{"material": "amorphous Ga₅₀Sn₂₃Zn₁₈Zr₉ oxide", "family": "amorphous oxide semiconductors", "design": {"base": "Ga", "second": "Zn", "second_percent": 18, "third": "Sn", "third_percent": 23, "fourth": "Zr", "fourth_percent": 9}, "nominal_atomic_percent": {"Ga": 19.46, "O": 61.09, "Sn": 8.95, "Zn": 7.0, "Zr": 3.5}, "method": "The learned potential PET-MAD-S 1.6 cooled 6 melts of about 101 atoms (starting temperature 3500 to 4000 K) at 77 to 89 K/ps, with its pressure corrected to DFT's, to 45% of their starting temperature, and then to 300 K in a few ps. r²SCAN+rVV10 then relaxed each glass's atoms and volume at 0 K. Springs kept the hot anions from pairing. So fast a quench leaves more disorder than a real glass has, and the composition may really crystallise or unmix. VASP then calculated the cells in r²SCAN+rVV10 at one k-point, without spin. A cell counts as relaxed if no force is over 0.15 eV/Å. A learned potential proposes how the ions follow a strain or a field, and directions in which it slides are pinned. That can leave one cell's modulus a fifth too high. The moduli are Voigt's averages, an upper bound. Neighbours are counted within 1.32 times the cation's usual distance to its three nearest anions, and their means are over the cations. The mean bond length averages each kind of bond's median. The formation energy is from the elements' crystals and molecules, whose runs had their own cutoff and k-meshes, with no correction. The electrons' responses are plain r²SCAN's. ε∞ is from our DFT code, by perturbation theory on a 3×3×3 mesh, with the cells as VASP had relaxed them. The ions' part of κ is VASP's, with Born charges from a finite field at one k-point. The spectrum is VASP's, of independent electrons on a 3×3×3 mesh, with the empty bands raised by HSE06's shift. Tauc's line is fitted where α is 30,000 to 200,000 per cm, and no gap is given where it ends well below the cells' lowest transitions. The index is at 633 nm, from our DFT code's ε∞, with that spectrum's dispersion.", "check_against_measurements": {"summary": "Against measurements on dense films and bulk glasses of oxides and oxynitrides, this method's mean error, and its root-mean-square error in a change, were: density 1% low and 5% (45 cases); Young's modulus 18% low and 21% (29 cases); index 1% high and 3% (34 cases); dielectric constant κ 3% low and 37% (76 cases); Tauc gap 13% low and 23% (31 cases, and 1 with no value). Over amorphous materials of all sorts, they were 1% high and 2% for 50 bond lengths, and 1% high and 13% for 53 coordination numbers. No formation energy or thermal conductivity was compared. Those cases had ε∞ from VASP's finite field at one k-point, so the index and κ with our DFT code's ε∞ haven't been compared with measurements.", "properties": {"density": {"bar": "met", "least_change_taken_as_resolved": "12%"}, "Young's modulus": {"bar": "missed, with an error in a change of 21% (23% among films), against a bar of 11% and 64% for predicting no change", "least_change_taken_as_resolved": "26%"}, "refractive index": {"bar": "missed, with an error in a change of 4.1% among films, against a bar of 3.5% and 19% for predicting no change", "least_change_taken_as_resolved": "7%"}, "dielectric constant κ": {"bar": "missed, with an error in a change of 37% (45% among films), against a bar of 15% and 90% for predicting no change", "least_change_taken_as_resolved": "57%"}, "mean bond length": {"bar": "missed, with an error in a change of 2.7% among films, against a bar of 2% and 22% for predicting no change", "least_change_taken_as_resolved": "4%"}, "mean coordination number": {"bar": "missed, with an error in a change of 13% (15% among films), against a bar of 10% and 69% for predicting no change", "least_change_taken_as_resolved": "17%"}}}, "density_g_per_cm3": {"mean": 5.658, "standard_error": 0.048, "cells": 6}, "youngs_modulus_gpa": {"mean": 113.414, "standard_error": 4.086, "cells": 6}, "refractive_index": {"mean": 2.024, "standard_error": 0.007, "cells": 4}, "static_dielectric_constant": {"mean": 14.311, "standard_error": 0.504, "cells": 4}, "mean_coordination": {"mean": 4.987, "standard_error": 0.051, "cells": 6}, "mean_bond_length_angstrom": {"mean": 1.981, "standard_error": 0.005, "cells": 6}, "formation_energy_ev_per_atom": {"mean": -2.032, "standard_error": 0.016, "cells": 6}, "reuss_lower_bound_on_youngs_modulus_gpa": 102.987, "neighbours": {"Ga": {"O": {"number": 4.602, "median_distance_angstrom": 1.891}}, "O": {"Ga": {"number": 1.472, "median_distance_angstrom": 1.891}, "Sn": {"number": 0.846, "median_distance_angstrom": 2.06}, "Zn": {"number": 0.509, "median_distance_angstrom": 2.013}, "Zr": {"number": 0.35, "median_distance_angstrom": 2.123}}, "Sn": {"O": {"number": 5.778, "median_distance_angstrom": 2.06}}, "Zn": {"O": {"number": 4.476, "median_distance_angstrom": 2.013}}, "Zr": {"O": {"number": 6.143, "median_distance_angstrom": 2.123}}}, "notes_on_the_results": {"remarks": ["HSE06's highest filled and lowest empty levels at Γ, which may be a defect's, lie 3.13, 3.16, 3.15, 2.68 eV apart in the cells. It puts the six levels on each side of the gap 1.20 eV further apart, on average, than r²SCAN does.", "No Tauc gap is given, since the fitted line ends below the cells' lowest transitions.", "The cells' own indices are 2.042, 2.017, 2.013, 2.026, and those cells' mean density is 5.693 g/cm³."]}, "run_times": ["melt and quench on the learned potential PET-MAD-S 1.6, 6 runs (98 to 103 atoms): 4,525 to 9,113 s each on 4 vCPUs (AMD EPYC, Intel Xeon).", "r²SCAN response to a field in our DFT code, 4 runs (100 to 103 atoms): 28 to 30 s each on one H100."]}